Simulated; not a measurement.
{"step": "Ru(hfac)2(CO)2* → Ru(hfac)2(CO)* + CO*", "covered_by": "hfac*, 1 in the cell, or 0.6 a nm²", "abbreviations": {"hfac": "hexafluoroacetylacetonate, C5HO2F6"}, "face": "Ru(0001)", "about": "Part of a network of reactions for the thermal atomic layer deposition of Ru on itself. The slab was cut from the crystal at rev-vdW-DF2's lattice (a = 2.711, c = 4.276 Å), and is 6.4 Å thick, with its lowest 50% of atoms held. In rev-vdW-DF2's tests of this slab with Cl, CO and an adatom, a finer k-mesh than the energies' moved an energy of adsorption by up to 0.01 eV (0.5%), a wider cell (where the site was the same) by 0.01 eV (0.6%), and more held layers by 0.07 eV (3.3%), where the percentages are of those energies' mean size.", "method": "Plane-wave PAW DFT in our DFT code. rev-vdW-DF2 made the structures and vibrations, from starts that learned potentials proposed, and r²SCAN+rVV10, optB88-vdW and RPBE are single points on those structures. optB88-vdW is close kin to rev-vdW-DF2, so their agreement shows little. RPBE has no dispersion, so it binds large fragments too weakly, to the slab and to each other. A star marks what is adsorbed. Energies are electronic, with no zero-point energy unless they say so. PET-MAD ran with D3 dispersion. The slab is Ru100, with its lowest 50 atoms held, in a cell of 1.59 nm² by 27.5 Å, with a dipole correction. Its k-mesh is 2×2 shifted for structures and 3×3 shifted for energies, which are extrapolated from a Gaussian smearing of 0.2 eV. Each energy had a search for lower electronic states. rev-vdW-DF2's also tested for a magnet, and the other methods have spin only where it found one. In a bond or a structure the slab's atoms are marked (s) and the layer's (l), and z is from the slab's highest atom under the layer alone. Atoms count as bonded within 1.22 times the sum of their covalent radii plus 0.1 Å, and hollows of different stacking aren't told apart. Wavenumbers are with the slab held still, so by the reduced mass the stretch of a bond to one of its atoms is too low, by up to about half where that atom is much the lighter. The layer is held still too, so the stretch of a heavy atom's bond to one of its light atoms can be several times too low. The layer's copies are spectators, and whatever the equation names is added to them. Every structure has that same count, which stay whole on the slab but are arranged anew, and its energy is taken against the layer alone, as its own search arranged it, which needn't be the lowest way. What is added can squeeze the spectators into the rest of a small cell, which can cost more than on a wide face at this coverage. Only a metal atom that is added, bare or in a complex, may bond to spectators, and not if one of its ligands is their like. Any other bond to one counts as another species, and so as another step. Whether such a layer would form, or last at a process's temperature, isn't tested here. Each reactant and product is at its lowest found, in a cell of its own with the whole layer. But Ru(hfac)2(CO)2* was sought by landing the free molecule, so a lower form may lie behind a barrier. A path may pass through such a form, and the values still count from the given one.", "the_layer_alone_in_rev-vdW-DF2": {"copies_by_their_bonds": {"C to 1 Ru (×2); C to 2 Ru; O to 2 Ru (×2)": 1}}, "search": "The learned potential PET-MAD began 18 scans and 40 guesses with the bonds half made, tried tops in 64 further arrangements of the spectators, and refined the lowest. DFT tried 2 of its lowest paths, and a lower one may exist. Moves between sites, of the spectators too, are taken to be faster than the step.", "known_errors": ["Against 15 barriers of small molecules on Ru, Rh, Ir and NiAl, derived from measurements (three are those of functionals that match molecular beams, one of them RPBE), the mean absolute error was 0.41 eV (46% of the mean size) in rev-vdW-DF2, 0.50 (55%) in r²SCAN+rVV10, 0.35 (39%) in optB88-vdW and 0.16 (18%) in RPBE. On average rev-vdW-DF2 put the 7 from the gas 0.56 eV (77%) too low, the 5 splittings on the surface 0.29 eV (31%) too low and the 3 recombinations 0.28 eV (22%) too high. In rev-vdW-DF2, 29 differences between them of over 0.2 eV (0.87 on average) were 58% off, and 86% had the right sign. So rev-vdW-DF2 missed our pass mark (0.2 eV and 25%, with differences under 50% off and 85% right in sign). RPBE met it. Trends between faces are barely tested. No measured case had a halogen, a precursor or a large ligand, or was on Mo or a silicide.", "In all 26 whole reactions that were checked against tabulated enthalpies (of metal halides, carbonyls and RuO₄), all four methods put the way from the gaseous precursor to the film too far uphill, by a mean 1.6 to 1.9 eV a molecule (47% to 57% of the mean size). Their spread doesn't show this error, and how it's shared among the steps is unknown.", "That check is of clean faces. Among spectators only two values were checked, water's binding among O on Ru and CO's barrier to burning among O on Rh (with 0.44 of a layer, against the measured 0.5), and the mean absolute error was 0.18 eV (20% of the mean size) in rev-vdW-DF2, 0.33 (37%) in r²SCAN+rVV10, 0.18 (21%) in optB88-vdW and 0.27 (30%) in RPBE. These are too few for a pass.", "A lower arrangement may exist. A fragment that is no step's reactant has seldom had such a start.", "Of 161 random states and tops on covered faces, a search twice as long from another seed found one lower by over 0.1 eV for 29 (18%), by 1.12 eV at most, and only a higher one for 25. It found one for 1 of the 2 that had none.", "In 14 random cases with no spin in the narrower cells, VASP's r²SCAN+rVV10 gave the saddles' heights over their two ends within 0.008 eV of this program's on average (1.0% of their mean size), and 0.04 eV at worst."], "outcome": "The top is a saddle that was converged on DFT's forces, with a negative curvature along its mode. DFT relaxations from its two sides gave the structures before and after it. Those could stop at 0.05 eV/Å, so either may be a shelf and no true minimum.", "top_above_the_reactants_eV": {"covered": {"rev-vdW-DF2": 0.24, "r²SCAN+rVV10": 0.43, "optB88-vdW": 0.26, "RPBE": -0.65, "range": "1.08 eV, 273% of their mean size (0.19 eV without RPBE)"}, "clean": {"rev-vdW-DF2": 0.33, "r²SCAN+rVV10": 0.48, "optB88-vdW": 0.38, "RPBE": -0.48}}, "top_above_the_free_molecule_eV": {"covered": {"rev-vdW-DF2": -3.02, "r²SCAN+rVV10": -4.02, "optB88-vdW": -3.29, "RPBE": 0.99, "range": "5.01 eV, 177% of their mean size (1.00 eV without RPBE)", "signs": "differ, but only by RPBE's"}, "clean": {"rev-vdW-DF2": -3.02, "r²SCAN+rVV10": -3.97, "optB88-vdW": -3.1, "RPBE": 0.56}}, "rise_of_the_top_from_the_clean_face_eV": {"rev-vdW-DF2": -0.01, "r²SCAN+rVV10": -0.04, "optB88-vdW": -0.19, "RPBE": 0.43, "range": "0.62 eV, 370% of their mean size (0.18 eV without RPBE)", "signs": "differ, but only by RPBE's"}, "rates": {"about": "By transition-state theory, at kT/h over the highest in free energy of the top and the two sides, with no tunnelling, diffusion or count of equivalent paths. Where two fragments meet, a constant is per site, and is to be multiplied by both coverages. The adsorbate's atoms vibrate harmonically on a rigid slab, with imaginary modes and those under 50 cm⁻¹ raised to that, which understates the entropy of what is loosely bound. They leave out the layer's own vibrations and the entropy of its arrangements. The products apart have no energy here, so no rise to them is counted.", "°C": [200, 300, 400], "forward": {"rev-vdW-DF2_zero_point_change_to_the_top_eV": 0.02, "rev-vdW-DF2_prefactor_over_the_top_at_300_°C_per_s": "4.3e+13", "log10_rate_constant_per_s": {"rev-vdW-DF2": [10.8, 11.3, 11.7], "r²SCAN+rVV10": [8.8, 9.7, 10.3], "optB88-vdW": [10.6, 11.2, 11.6], "RPBE": [13.0, 13.1, 13.1], "range": [4.2, 3.4, 2.8], "range_without_RPBE": [2.0, 1.6, 1.4]}}, "from_the_gas": {"about": "Of an ideal gas that is trapped at every collision, and then either leaves or takes this step, on 15 sites a nm². It assumes a free way to where the path begins, which may be a ready hole in the layer, so the real chance may be orders of magnitude lower.", "collisions_per_site_and_s_at_10_Pa": [3400.0, 3100.0, 2800.0], "log10_chance_per_collision_if_the_way_in_is_free": {"rev-vdW-DF2": [0.0, 0.0, 0.0], "r²SCAN+rVV10": [0.0, 0.0, 0.0], "optB88-vdW": [0.0, 0.0, 0.0], "RPBE": [-25.5, -22.5, -20.3], "range": [25.5, 22.5, 20.3], "range_without_RPBE": [0.0, 0.0, 0.0]}}}, "in_rev-vdW-DF2": {"apart": {"Ru(hfac)2(CO)2*": "O to 1 Ru (×3); C to 1 Ru (×5)"}, "along_the_path": {"before": {"eV_against_the_top_on_the_structures_mesh": -0.01, "parting_Ru1–C2_Å": 2.24, "bonded": "Ru to 1 Ru; C to 1 Ru (×4); O to 1 Ru (×2)"}, "top": {"eV_against_the_top_on_the_structures_mesh": 0.0, "parting_Ru1–C2_Å": 2.49, "bonded": "Ru to 2 Ru; C to 1 Ru (×4); O to 1 Ru (×2)"}, "after": {"eV_against_the_top_on_the_structures_mesh": -0.4, "parting_Ru1–C2_Å": 3.34, "bonded": "Ru to 2 Ru; C to 3 Ru; O to 1 Ru (×2); C to 1 Ru (×3)"}}, "at_the_top": {"bonds_to_the_slab_Å": {"Ru1–Ru(s)": [2.92, 3.15], "C2–Ru(s)": [1.9], "O6–Ru(s)": [2.06], "C7–Ru(s)": [2.19], "C8–Ru(s)": [2.34], "C10–Ru(s)": [2.17], "O11–Ru(s)": [2.15]}, "own_bonds_Å": {"Ru1–C2": 2.49, "C2–O3": 1.19, "Ru1–C4": 1.85, "C4–O5": 1.15, "Ru1–O6": 2.16, "O6–C7": 1.41, "C7–C8": 1.47, "C8–C10": 1.45, "Ru1–O11": 2.09, "C10–O11": 1.39, "C10–C12": 1.52, "C12–F13": 1.35, "C12–F14": 1.34, "C12–F15": 1.39, "C7–C16": 1.55, "C16–F17": 1.36, "C16–F18": 1.35, "C16–F19": 1.36, "Ru1–O20": 2.05, "O20–C21": 1.27, "C21–C22": 1.4, "C22–C24": 1.4, "Ru1–O25": 2.05, "C24–O25": 1.27, "C24–C26": 1.54, "C26–F27": 1.35, "C26–F28": 1.36, "C26–F29": 1.34, "C21–C30": 1.54, "C30–F31": 1.36, "C30–F32": 1.34, "C30–F33": 1.35}, "bader_charge_e": -1.41, "bader_charges_e": {"Ru1": 1.16, "C2": 0.71, "O3": -1.09, "C4": 0.98, "O5": -1.08, "O6": -1.02, "C7": 0.39, "C8": -0.1, "C10": 0.44, "O11": -1.0, "C12": 1.71, "F13": -0.64, "F14": -0.61, "F15": -0.62, "C16": 1.73, "F17": -0.64, "F18": -0.63, "F19": -0.62, "O20": -1.06, "C21": 0.8, "C22": -0.0, "C24": 0.8, "O25": -1.04, "C26": 1.78, "F27": -0.62, "F28": -0.61, "F29": -0.62, "C30": 1.76, "F31": -0.63, "F32": -0.63, "F33": -0.62}, "work_function_eV": {"the_layer_alone": 5.46, "with_it": 5.63}, "wavenumbers_cm-1": "67i 21 26 29 34 37 42 49 59 69 74 80 85 95 98 106 110 113 119 138 139 170 176 187 213 217 222 236 244 254 259 264 274 279 327 344 347 364 379 386 400 418 435 464 472 484 490 495 504 508 512 513 520 543 554 567 574 583 585 610 646 669 680 690 720 728 739 752 778 798 807 878 930 942 946 1013 1045 1047 1074 1077 1092 1103 1126 1130 1149 1157 1162 1200 1210 1225 1281 1382 1446 1525 1560 1748 1991 3057 3137", "to_the_nearest_spectators_Å": ["F17–F(l) 2.65"], "structure_Å": "Ru1 0.00 0.00 2.63; C2 -1.70 1.54 1.67; O3 -2.46 2.02 2.45; C4 -0.02 1.52 3.67; O5 0.01 2.36 4.46; O6 0.24 -1.96 1.74; C7 1.36 -2.79 1.92; C8 2.64 -2.09 2.04; H9 3.44 -2.68 2.49; C10 2.89 -0.66 2.01; O11 1.95 0.36 1.98; C12 4.08 -0.21 2.84; F13 5.11 -1.09 2.82; F14 3.75 0.01 4.12; F15 4.58 1.00 2.37; C16 1.05 -3.88 2.99; F17 1.42 -5.14 2.62; F18 -0.27 -3.92 3.25; F19 1.69 -3.64 4.16; O20 -1.86 -0.71 3.09; C21 -2.11 -1.35 4.16; C22 -1.26 -1.63 5.23; H23 -1.68 -2.12 6.11; C24 0.11 -1.38 5.22; O25 0.83 -0.90 4.28; C26 0.90 -1.72 6.50; F27 0.53 -2.92 7.00; F28 0.63 -0.78 7.45; F29 2.22 -1.73 6.29; C30 -3.54 -1.93 4.18; F31 -3.57 -3.08 3.44; F32 -4.43 -1.08 3.63; F33 -3.96 -2.24 5.42; Ru(s) -0.85 1.06 0.04; Ru(s) 0.44 -1.30 -0.20; Ru(s) 1.84 -3.59 -0.06; Ru(s) 3.25 -1.24 -0.05; Ru(s) 1.87 1.03 -0.06; F(l) 4.06 -5.32 2.77"}}, "notes": ["Where a top lies below the reactants or the products, the barrier is only the rise to the higher of those.", "In RPBE the reactant lies above the free molecule at this structure, so barriers and rates from that state mean little there."], "doubts": ["The barrier to getting through the layer from the gas has no estimate here, and may be what limits this step.", "Some of these results are doubtful; see the notes after them."], "notes_on_the_results": {"doubts": ["In rev-vdW-DF2 1 of 6 starts of Ru(hfac)2(CO)2* didn't stay as they were. The lowest of those became Ru(hfac)2(CO)* + CO*, 0.05 eV above the given state, which may be short-lived."]}, "run_times": ["a search for a fragment's layers with the learned potential PET-MAD (212 atoms): 6,185 s on 16 vCPUs (AMD EPYC).", "anneals by molecular dynamics, and relaxations with a learned potential, and not DFT (114 atoms): 73 s on one shared H100.", "relaxations with a learned potential, and not DFT (114 atoms): 2 s on one shared H100.", "rev-vdW-DF2 relaxation of a slab in our DFT code, 5 runs (114 atoms): 189 to 342 s each on 16 vCPUs (AMD EPYC, Intel Xeon).", "a run of our DFT code that needed more memory, 2 runs (114 to 147 atoms): 855 to 1,175 s each on 16 vCPUs (AMD EPYC, Intel Xeon).", "rev-vdW-DF2 single point on a slab in our DFT code, with a search for lower electronic states, 2 runs (114 to 147 atoms): 427 to 496 s each on 32 vCPUs (AMD EPYC).", "a search for a fragment's poses with the learned potential PET-MAD (133 atoms): 2,227 s on 16 vCPUs (AMD EPYC).", "a search for a step's saddles with the learned potential PET-MAD, 2 runs (133 to 147 atoms): 1,889 to 2,443 s each on 16 vCPUs (AMD EPYC, Intel Xeon).", "a search for a fragment's poses among spectators with the learned potential PET-MAD (147 atoms): 2,079 s on 16 vCPUs (AMD EPYC).", "rev-vdW-DF2 search for a saddle and its ends in our DFT code, with the learned potential PET-MAD choosing the steps (147 atoms): 1,341 s on 16 vCPUs (Intel Xeon).", "r²SCAN+rVV10 single point on a slab in our DFT code, with a search for lower electronic states, 2 runs (114 to 147 atoms): 446 to 533 s each on 16 vCPUs (AMD EPYC).", "optB88-vdW single point on a slab in our DFT code, with a search for lower electronic states, 2 runs (114 to 147 atoms): 130 to 158 s each on 16 vCPUs (AMD EPYC).", "RPBE single point on a slab in our DFT code, with a search for lower electronic states, 2 runs (114 to 147 atoms): 150 to 425 s each on 16 vCPUs (Intel Xeon).", "rev-vdW-DF2 single point on a slab in our DFT code, with a search for lower electronic states (114 atoms): 128 s on 16 vCPUs (Intel Xeon).", "rev-vdW-DF2 force constants of an adsorbate by finite differences in our DFT code, 6 runs (147 atoms): 1,366 to 5,058 s each on 16 vCPUs (AMD EPYC, Intel Xeon)."]}